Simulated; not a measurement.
{"formula": "Ag3MgCl8", "space_group": "C2/m", "property": "altermagnetism and spin splitting", "method": {"name": "r²SCAN+rVV10", "program": "dft", "known_error": "Its classing of a given order agreed with a second analysis for all 137 antiferromagnets in our tests, so it is as sure as the calculated order and structure."}, "notes": ["These values belong to the calculated collinear order, which may well not be the real one, and another order would have others.", "The remaining notes are on the crystal's structure and ground state.", "Without a U, r²SCAN+rVV10 can turn an insulating oxide or halide with moments into a metal.", "r²SCAN+rVV10 can give a metal moments that are too large, or that the real one lacks, and can choose the wrong order."], "structure": {"cell": {"a": 12.877, "b": 7.132, "c": 6.897, "beta": 117.91}, "sites": [["Ag", "2a", 0, 0, 0], ["Ag", "4f", 0.25, 0.25, 0.5], ["Mg", "2b", 0, 0.5, 0], ["Cl", "4i", 0.2636, 0, 0.2693], ["Cl", "4i", 0.2708, 0, 0.774], ["Cl", "8j", 0.0096, 0.2481, 0.764]], "relaxed_in": "r²SCAN+rVV10", "starting_structure": "a calculated one from the Alexandria database"}, "values": {"is_altermagnet": false, "largest_spin_moment_within_a_sphere_μB": 0.36}, "ground_state": {"method": "r²SCAN+rVV10", "program": "dft", "energy_above_hull_meV_per_atom": 21, "magnetic_order": "antiferromagnetic"}, "notes_on_the_results": {"notes": ["In the calculated order, spins are parallel out to 3.88 Å, and opposed in all of the Ag1–Ag2 pairs at 5.99 Å and in none at 6.36 Å. An element's sites are numbered as they come in the structure. The real crystal's pattern can be another.", "It isn't an altermagnet, since a translation takes one spin's atoms to the other's, which makes the two spins' bands the same at every k-point. None of the orders that were searched is one."]}}